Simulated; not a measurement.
{"material": "amorphous SiO₂/largely crystalline HfO₂ with an oxide layer of Rb, at 10.9×10¹⁴ cations/cm²", "family": "thinner and thicker dipole layers between amorphous silica and largely crystalline hafnia", "design": {"dopant": "Rb", "codopant": null, "share": 50, "cations": 12}, "added_cations_1e14_per_cm2": {"Rb": 10.88}, "method": "Learned potentials made this structure. NEP89 quenched the two films, and PET-MAD relaxed them, and then, with every mass set to 25 u, melted the middle of the stack at 5000 K, held it at 3200 K for 4.5 ps, cooled it to 1400 K in 9 ps and then to 100 K, and relaxed it. r²SCAN at 500 eV (PAW, Γ point, dipole correction) then relaxed it for up to 12 steps, towards 0.12 eV/Å. Atoms tagged 0 stayed where the potentials put them, and those tagged 2 moved as one body. The undoped stacks' and crystalline oxides' values were calculated beforehand in the DFT code, with the same PAW files. A threshold shift is the vacuum step of a blank, which is the same stack with a layer of HfO₂, less this stack's. The blank's layer has as many cations as this one. What HSE06 adds to the blank is taken from a blank with eight. No cell was tested for whether bonds still join the silica to the hafnia.", "check_against_measurements": "At this dose the method failed its check. With La, Al and Y, mean shifts from the blank were 0.37 V off, where predicting no shift gives 0.29, though the three came out in the measured order. From the stack with no layer, which wasn't the check's zero, they were 0.20 V off. The measured values were interpolated or scaled from other doses, and the other elements and quantities are unchecked at this one. No measured shift was compared for Rb.", "limits": "There is no silicon channel, gate metal or fixed charge, and the layer was put at the interface by hand. The potentials have no explicit long-range electrostatics. PET-MAD's energies favour large dipoles more than r²SCAN's do, so it probably exaggerates differences between layers. The slab's free faces can set its gap. The melt's height is fixed by an assumed volume for each oxide, which the added thickness mostly repeats.", "note": "This is one small glass. Its step scatters from glass to glass by 0.6 to 1.2 V, depending on the layer, so only the mean of many is a prediction. A state's shares are as the DFT code divides it among the atoms, and another division would give other shares.", "zero_of_the_shifts": "The blank only adds HfO₂ to HfO₂, which should shift nothing, yet its vacuum step lies 0.41 ± 0.05 V from that of the stack with no layer, for an unknown cause. So the zero of these shifts is unsure by about that much, and those from the blank were mostly more negative than the measured ones.", "threshold_shift_of_all_cells_V": {"mean": -2.973, "standard_error": 0.124, "cells": 98, "mean_from_the_stack_with_no_layer": -2.576}, "r2SCAN": {"vacuum_step_hafnia_less_silica_eV": 1.15, "slab_gap_eV": 1.195, "highest_filled_state_shares": {"O": 0.88, "Si": 0.0, "Hf": 0.0, "Rb": 0.12}, "lowest_empty_state_shares": {"O": 0.69, "Si": 0.23, "Hf": 0.0, "Rb": 0.08}, "threshold_shift_V": -3.237, "largest_force_left_eV_per_angstrom": 0.188, "dopants": {"Rb": {"effective_coordination_number": 4.41, "oxygen_bond_angstrom": 2.853, "share_of_its_oxygens_on_Si": 0.47, "share_of_its_oxygens_on_Hf": 0.5}}, "Si_O_Si_bridges": 46, "oxygens_on_one_Si": 4, "O_O_bonds": 0}, "structure_from_the_learned_potentials": {"cell_angstrom": [10.5, 10.5, 31.0], "elements": "O O Si O Si O O O O O Si Si O O O O O O O Si O O Si O O O O O Si O O O O Si O Si O Si O O Si O O O Si O O O Si O Si Si Si Si Si O O O O O O O O O Si Si Si Si O Si O Si O O O Hf O O O O O O O Hf Hf O O O O O Hf Hf O O O O O O Hf Hf O O Hf O Hf O O Hf Hf O Hf Hf O O Hf O Hf O O Hf O O O O O O Hf O Hf O O Hf O O O Hf O Hf Hf O O Hf Hf O Rb Rb Rb Rb Rb Rb Rb O O Rb Rb O Rb Rb O O O Rb", "tags": "111011001000011111000100110010101011101010011011010000000011000001111111212212121112222111212211112111111221122112221222212122221122111211222112111111111111111111", "positions_angstrom": [[2.042, 3.495, 12.03], [10.208, 4.656, 9.578], [1.356, 0.702, 9.373], [2.556, 7.418, 8.768], [2.511, 1.942, 11.922], [8.09, 4.003, 12.453], [2.048, 0.667, 7.941], [3.734, 3.728, 6.007], [1.31, 9.637, 9.909], [0.396, 8.59, 7.723], [4.088, 7.032, 8.418], [5.14, 9.681, 6.889], [4.251, 5.845, 7.33], [4.034, 1.956, 12.481], [5.337, 10.373, 11.999], [1.479, 1.03, 12.777], [0.158, 7.338, 9.958], [0.747, 5.669, 11.777], [7.866, 5.01, 7.618], [4.957, 4.532, 6.692], [5.914, 10.472, 8.09], [8.306, 10.439, 9.265], [1.022, 4.642, 8.581], [4.654, 8.32, 7.628], [6.736, 1.877, 13.011], [6.507, 8.859, 10.277], [7.579, 8.41, 7.919], [7.849, 2.363, 8.358], [0.38, 1.327, 14.053], [9.134, 9.117, 5.847], [0.062, 10.404, 14.679], [1.551, 3.405, 7.669], [7.117, 4.264, 9.992], [1.189, 8.236, 9.072], [7.201, 8.615, 12.92], [10.144, 5.948, 10.589], [4.772, 7.909, 12.018], [7.139, 3.821, 8.438], [3.437, 5.701, 11.859], [9.204, 5.132, 5.475], [2.141, 4.922, 11.318], [6.347, 9.361, 5.813], [3.873, 10.435, 6.216], [2.207, 4.89, 9.687], [6.093, 8.94, 11.876], [7.524, 7.031, 5.732], [6.1, 5.666, 11.922], [10.388, 1.424, 9.283], [2.306, 0.413, 6.357], [2.344, 1.498, 10.375], [7.704, 5.474, 6.07], [7.001, 9.549, 8.913], [0.225, 5.644, 5.863], [2.143, 3.384, 6.127], [7.676, 8.526, 6.294], [5.615, 3.677, 7.909], [6.231, 4.824, 5.663], [2.024, 1.841, 5.624], [4.847, 6.547, 9.752], [8.396, 1.895, 10.912], [0.423, 7.21, 5.407], [0.58, 5.734, 7.457], [1.295, 9.807, 5.692], [1.266, 4.502, 5.298], [0.193, 8.676, 6.132], [4.788, 6.446, 11.362], [7.462, 5.022, 11.35], [8.756, 1.467, 9.401], [8.651, 6.132, 11.156], [8.167, 2.364, 12.423], [5.01, 0.646, 14.6], [5.296, 1.046, 13.106], [9.121, 6.976, 23.867], [6.894, 7.608, 18.126], [7.371, 9.729, 25.64], [5.624, 8.44, 25.261], [3.862, 0.483, 22.039], [2.126, 4.456, 23.677], [5.878, 5.557, 19.882], [3.875, 2.046, 25.699], [9.094, 5.307, 19.652], [9.17, 0.299, 19.991], [3.879, 5.211, 22.034], [9.128, 3.198, 25.265], [0.373, 0.612, 24.166], [5.629, 4.448, 23.68], [0.377, 2.046, 25.694], [3.85, 8.525, 21.127], [7.505, 2.228, 18.419], [3.907, 1.649, 17.998], [9.122, 8.441, 25.259], [9.142, 9.465, 21.403], [3.868, 9.731, 25.635], [7.372, 7.289, 25.687], [5.346, 2.816, 20.395], [4.035, 5.658, 16.079], [2.392, 2.797, 20.422], [7.404, 0.309, 22.014], [7.373, 5.857, 24.161], [7.256, 1.687, 20.423], [0.67, 8.369, 21.273], [9.122, 7.996, 19.974], [5.503, 9.562, 21.578], [9.07, 2.74, 20.334], [2.206, 9.603, 21.56], [3.87, 7.291, 25.687], [3.873, 4.486, 25.632], [2.015, 4.444, 21.534], [0.431, 1.728, 20.385], [0.369, 9.732, 25.631], [3.872, 5.86, 24.161], [9.031, 3.538, 18.341], [7.475, 5.678, 22.0], [7.377, 2.044, 25.702], [3.874, 0.612, 24.173], [0.375, 4.487, 25.628], [7.388, 6.894, 19.821], [5.627, 9.699, 23.682], [2.124, 6.979, 23.863], [5.628, 3.195, 25.267], [2.126, 1.727, 23.878], [0.38, 3.156, 21.834], [5.623, 6.973, 23.87], [1.896, 5.544, 19.93], [2.121, 9.702, 23.677], [9.125, 4.452, 23.677], [2.126, 3.198, 25.263], [5.626, 1.724, 23.885], [3.857, 1.494, 19.884], [7.315, 3.15, 21.867], [9.124, 1.727, 23.881], [7.375, 0.61, 24.174], [0.256, 5.667, 21.997], [2.04, 0.271, 19.92], [0.218, 2.491, 18.426], [2.122, 8.443, 25.256], [7.022, 8.348, 21.208], [5.739, 4.48, 21.527], [0.372, 5.862, 24.155], [7.378, 4.485, 25.635], [9.117, 9.702, 23.68], [9.094, 4.291, 21.637], [0.321, 6.824, 19.948], [0.374, 7.291, 25.683], [3.823, 7.119, 18.668], [1.604, 0.545, 17.084], [7.917, 1.586, 15.711], [2.896, 9.117, 13.837], [9.618, 9.318, 12.113], [3.617, 3.213, 15.032], [5.506, 4.005, 17.729], [0.817, 7.369, 18.204], [8.675, 4.196, 16.574], [10.133, 4.792, 14.426], [9.33, 8.908, 17.411], [9.427, 1.896, 13.307], [6.434, 6.652, 15.339], [5.65, 10.136, 17.306], [5.654, 0.25, 19.961], [0.353, 0.34, 22.022], [0.955, 2.485, 14.959], [1.738, 4.734, 17.35]]}, "structure_after_r2SCAN": {"cell_angstrom": [10.5, 10.5, 31.0], "elements": "O O Si O Si O O O O O Si Si O O O O O O O Si O O Si O O O O O Si O O O O Si O Si O Si O O Si O O O Si O O O Si O Si Si Si Si Si O O O O O O O O O Si Si Si Si O Si O Si O O O Hf O O O O O O O Hf Hf O O O O O Hf Hf O O O O O O Hf Hf O O Hf O Hf O O Hf Hf O Hf Hf O O Hf O Hf O O Hf O O O O O O Hf O Hf O O Hf O O O Hf O Hf Hf O O Hf Hf O Rb Rb Rb Rb Rb Rb Rb O O Rb Rb O Rb Rb O O O Rb", "tags": "111011001000011111000100110010101011101010011011010000000011000001111111212212121112222111212211112111111221122112221222212122221122111211222112111111111111111111", "positions_angstrom": [[2.034, 3.539, 12.007], [10.199, 4.654, 9.563], [1.34, 0.701, 9.38], [2.556, 7.418, 8.768], [2.367, 1.949, 11.978], [8.121, 4.068, 12.41], [2.048, 0.667, 7.941], [3.734, 3.728, 6.007], [1.302, 9.635, 9.894], [0.396, 8.59, 7.723], [4.088, 7.032, 8.418], [5.14, 9.681, 6.889], [4.251, 5.845, 7.33], [3.86, 1.884, 12.567], [5.369, 10.411, 12.133], [1.207, 1.164, 12.767], [0.153, 7.331, 9.923], [0.715, 5.698, 11.76], [7.866, 5.01, 7.618], [4.957, 4.532, 6.692], [5.914, 10.472, 8.09], [8.303, 10.445, 9.244], [1.022, 4.642, 8.581], [4.654, 8.32, 7.628], [6.557, 2.102, 12.816], [6.452, 8.93, 10.278], [7.579, 8.41, 7.919], [7.849, 2.363, 8.358], [0.207, 1.497, 14.118], [9.134, 9.117, 5.847], [-0.036, 10.627, 14.87], [1.551, 3.405, 7.669], [7.103, 4.281, 9.977], [1.189, 8.236, 9.072], [7.252, 8.609, 12.873], [10.12, 5.96, 10.568], [4.781, 7.953, 12.021], [7.139, 3.821, 8.438], [3.404, 5.771, 11.839], [9.204, 5.132, 5.475], [2.121, 4.961, 11.317], [6.347, 9.361, 5.813], [3.873, 10.435, 6.216], [2.197, 4.909, 9.679], [6.092, 8.988, 11.905], [7.524, 7.031, 5.732], [6.075, 5.68, 11.898], [10.378, 1.421, 9.226], [2.306, 0.413, 6.357], [2.278, 1.496, 10.412], [7.704, 5.474, 6.07], [7.001, 9.549, 8.913], [0.225, 5.644, 5.863], [2.143, 3.384, 6.127], [7.676, 8.526, 6.294], [5.615, 3.677, 7.909], [6.231, 4.824, 5.663], [2.024, 1.841, 5.624], [4.846, 6.571, 9.752], [8.436, 1.913, 10.914], [0.423, 7.21, 5.407], [0.58, 5.734, 7.457], [1.295, 9.807, 5.692], [1.266, 4.502, 5.298], [0.193, 8.676, 6.132], [4.776, 6.496, 11.373], [7.445, 5.065, 11.329], [8.755, 1.467, 9.41], [8.616, 6.18, 11.077], [8.076, 2.425, 12.398], [5.141, 0.938, 14.705], [5.231, 1.154, 13.156], [8.7, 8.069, 23.879], [6.527, 8.608, 18.135], [6.95, 10.821, 25.653], [5.203, 9.532, 25.273], [3.44, 1.571, 22.046], [1.705, 5.549, 23.69], [5.474, 6.593, 19.874], [3.454, 3.139, 25.712], [8.695, 6.387, 19.626], [8.794, 1.363, 20.004], [3.455, 6.307, 22.02], [8.707, 4.29, 25.278], [-0.048, 1.705, 24.179], [5.208, 5.54, 23.693], [-0.044, 3.139, 25.706], [3.427, 9.618, 21.125], [7.104, 3.289, 18.424], [3.473, 2.712, 18.006], [8.701, 9.533, 25.272], [8.743, 10.556, 21.433], [3.448, 10.823, 25.647], [6.952, 8.381, 25.7], [4.922, 3.893, 20.418], [3.692, 6.319, 15.745], [1.991, 3.9, 20.405], [6.991, 1.392, 22.012], [6.952, 6.95, 24.173], [6.831, 2.782, 20.442], [0.248, 9.456, 21.362], [8.705, 9.06, 20.036], [5.087, 10.647, 21.599], [8.659, 3.827, 20.34], [1.796, 10.688, 21.591], [3.449, 8.383, 25.699], [3.452, 5.578, 25.645], [1.591, 5.535, 21.538], [0.014, 2.795, 20.404], [-0.052, 10.824, 25.644], [3.451, 6.952, 24.173], [8.647, 4.583, 18.345], [7.061, 6.764, 21.991], [6.956, 3.137, 25.714], [3.453, 1.705, 24.185], [-0.046, 5.58, 25.641], [6.996, 7.931, 19.858], [5.206, 10.791, 23.695], [1.703, 8.071, 23.875], [5.207, 4.287, 25.28], [1.705, 2.819, 23.891], [-0.03, 4.24, 21.834], [5.202, 8.065, 23.883], [1.419, 6.57, 19.887], [1.7, 10.795, 23.689], [8.705, 5.544, 23.69], [1.705, 4.291, 25.275], [5.205, 2.816, 23.898], [3.441, 2.564, 19.905], [6.906, 4.239, 21.877], [8.703, 2.819, 23.894], [6.954, 1.702, 24.186], [-0.155, 6.758, 22.001], [1.632, 1.362, 19.96], [-0.209, 3.485, 18.406], [1.701, 9.535, 25.269], [6.552, 9.41, 21.187], [5.317, 5.559, 21.542], [-0.049, 6.954, 24.168], [6.957, 5.577, 25.648], [8.696, 10.794, 23.693], [8.691, 5.387, 21.64], [-0.053, 7.975, 19.976], [-0.047, 8.384, 25.695], [3.4, 8.109, 18.745], [1.285, 1.154, 17.239], [7.469, 2.627, 15.709], [2.966, 8.368, 14.486], [9.734, 9.367, 12.405], [3.438, 3.7, 14.954], [5.143, 5.053, 17.707], [0.585, 8.786, 18.386], [8.294, 5.194, 16.547], [10.079, 5.145, 14.512], [8.896, 10.0, 17.431], [9.187, 1.904, 13.41], [6.464, 7.309, 15.507], [5.278, 11.023, 17.418], [5.239, 1.342, 19.982], [-0.068, 1.436, 22.036], [0.759, 2.769, 14.876], [1.766, 5.195, 17.595]]}, "run_times": ["melt and quench of 2 cells with the learned potential PET-MAD, 64 runs (162 atoms): 3,650 to 7,437 s each on 4 vCPUs (AMD EPYC).", "r²SCAN relaxation, 106 runs (162 atoms): 187 to 972 s each on 16 vCPUs (AMD EPYC, Intel Xeon).", "HSE06 single point, 4 runs (162 atoms): 448 to 1,031 s each on 16 vCPUs (AMD EPYC, Intel Xeon).", "r²SCAN relaxation (162 atoms): 435 s on 16 vCPUs (AMD EPYC)."]}